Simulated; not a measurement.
{"formula": "La3Au2Zn", "space_group": "Cmmm", "property": "optical response and colour of a metal", "method": {"name": "r²SCAN", "program": "dft", "known_error": "In our tests on 21 metals, its reflectance near 633 nm missed the measured one by 4 percentage points in the median, but by 19 to 28 in copper, TiN and AuAl₂, and in an earlier test by 38 in VN."}, "notes": ["The spectrum is that of independent particles, without local fields or spin–orbit coupling. The free electrons' damping isn't calculated, but taken as 0.1 eV. The transitions between bands are smeared by 0.1 eV, and their lifetimes, which would smooth peaks and dips, are left out.", "A reflectance is a flat surface's at normal incidence, and the colour is that of its mirror reflection in daylight. They and ε are means over polarisations. The film is free-standing and has that mean ε, and the sunlight is AM1.5G. The sphere is far smaller than the wavelength, and a value for a range is a mean over photon energy. The dip is the lowest clear local minimum from 390 to 750 nm, and its place is only rough.", "r²SCAN puts the filled d bands of Au too high, so any transitions from them begin too low, in a true metal by some tenths of an eV. r²SCAN misplaces the f levels of La, so the transitions from or to them are unreliable.", "The lowest plasmon is taken as the first energy at which ε₁ rises through zero with an ε₂ under 2, or under 5 if that zero is sharp. The strongest peak of energy loss can lie far higher. Over 8 eV ε₁ often grazes zero, so the plasmon can be many eV wide, and another zero could have counted. Its energy hasn't been tested against measurement."], "structure": {"cell": {"a": 5.284, "b": 16.01, "c": 3.798}, "sites": [["La", "2a", 0, 0, 0], ["La", "4i", 0, 0.3298, 0], ["Au", "4j", 0, 0.157, 0.5], ["Zn", "2c", 0.5, 0, 0.5]], "relaxed_in": "r²SCAN", "starting_structure": "a calculated one from the Alexandria database"}, "values": {"unscreened_plasma_energy_of_free_electrons_eV": 4.41, "least_unscreened_plasma_energy_over_polarisations_eV": 4.13, "polarisation_of_plasmon_and_onset": "along c", "lowest_plasmon_eV": 11.78, "interband_onset_eV": null, "reflectance_percent": {"450 nm": 53, "550 nm": 65, "633 nm": 60, "650 nm": 59}, "permittivity_at_633_nm": {"ε1": -6.1, "ε2": 19}, "dip_in_reflectance": {"wavelength_nm": 720, "reflectance_percent": 57}, "interband_ε2": {"0.5 eV": 56, "0.75 eV": 45, "1 eV": 30, "1.25 eV": 22, "1.5 eV": 19, "2 eV": 19, "3 eV": 5.9, "5 eV": 8.8}, "plasmonic_quality_−ε1/ε2_at_633_nm": 0.31, "colour_CIELAB": {"L*": 84, "a*": -7, "b*": 8, "C*": 11}, "sunlight_absorbed_by_an_opaque_piece_percent": 37, "daylight_through_a_10_nm_film_percent": 28, "width_of_hyperbolic_range_eV": 0.0, "absorption_of_a_small_sphere_in_water_um2_per_um3": {"400 to 700 nm": 27, "700 to 1350 nm": 6.2}, "mean_interband_ε2_from_800_to_2500_nm": 33}, "ground_state": {"method": "r²SCAN", "program": "dft", "energy_above_hull_meV_per_atom": 39, "magnetic_order": "none"}, "notes_on_the_results": {"notes": ["The free electrons' plasma energy is 4.41 eV (4.4 along a, 4.1 along b and 4.7 along c). The plasmon is given for light polarised along c, where the crystal conducts best. That polarisation's ε₁ first rises through zero at 3.53 eV, but with an ε₂ of 4.9 that is too damped to count as a plasmon. With such a loss a zero counts only if its width is under a fifth of its energy, and this one's width is 2.05 eV. The lowest zero that is sharp, or has little loss, is the plasmon at 11.78 eV.", "Up to 8 eV, the mean ε₂ of the transitions between bands has a local peak of 11 at 4.8 eV. For light polarised along c, the ε₂ of the transitions between bands is already over 1 at 0.3 eV, the lowest energy that is looked at, so no onset is given. A clear window, in which it stays under 1 just above the plasmon, is looked for only where the plasmon lies under 5 eV.", "At 633 nm, depending on the polarisation, it reflects 61% along a, 62% along b and 58% along c, a contrast of 4 points.", "Between 0.5 and 5 eV, a small sphere of it in water absorbs with its most prominent peak at 3.16 eV, where its cross-section for each volume is 57 μm² per μm³ and ε is −1.8 + 5.2i for the polarisation that absorbs most. The sphere's plasmon needs ε₁ near −3.5 and a small ε₂.", "From 3.42 eV to 3.52 eV, ε₁ is negative for one polarisation and positive for another, and that is the widest of several such stretches. But to count as hyperbolic it has to be larger in size than ε₂ in both, and no such range is 0.05 eV wide. Within that stretch it comes nearest at 3.47 eV, where ε is 0.24 + 5.4i along a, −0.01 + 5.4i along b and −0.22 + 5.1i along c."]}, "run_times": {"this_property": ["r²SCAN single point with independent-particle optics (6 atoms, 384 k-points, 192-point k-mesh for the optics, 125 bands, k·p interpolation between the k-points): 86 s on 4 vCPUs (AMD EPYC)."]}}